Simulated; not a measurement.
{"formula": "ScHfCo4", "space_group": "F-43m", "property": "electric field gradients and quadrupole couplings", "method": {"name": "r²SCAN", "program": "dft", "known_error": "In our tests on 74 crystals, none a known magnet or with a U, 83 quadrupole couplings lay typically 10% from the measured ones, but small ones can be far off, and in four salts with nearly degenerate d orbitals Fe's Mössbauer splittings were mostly 1.6 to 3 times too large."}, "notes": ["The gradients are for atoms at rest. Vzz is the tensor's principal value of largest size. A coupling is the size of eQVzz/h, for the isotope's tabulated quadrupole moment Q (Stone, IAEA, INDC(NDS)-0833, 2021).", "Spin–orbit coupling is left out, which can move the gradients at and beside Hf. In our tests it moved some heavy elements' by next to nothing, and Bi's in Bi₂Se₃ by over half.", "The gradients are those of the magnetic state, whose order, uneven filling of the orbitals or slight distortion can give a site a gradient or an asymmetry that the structure's symmetry forbids. Where it makes a site's atoms differ, the largest is given. An NQR line leaves out the hyperfine field of that order, which would split it.", "The remaining notes are on the crystal's structure and ground state.", "r²SCAN puts the magnetic metals Cr, Fe and Co too low in energy beside many of their compounds, so one that has been made can seem unstable, most of all where that element is among its competing phases.", "r²SCAN can give a metal moments that are too large, or that the real one lacks, and can choose the wrong order."], "values": {"sites": {"Sc": {"Vzz_1e21_V_per_m2": 0.0}, "Hf": {"Vzz_1e21_V_per_m2": 0.0}, "Co": {"Vzz_1e21_V_per_m2": -4.78, "asymmetry": 0.0, "Vzz_axis": "along ⟨111⟩", "isotope": "59Co", "quadrupole_coupling_size_MHz": 48.6, "highest_NQR_line_MHz": 10.4}}}, "structure": {"cell": {"a": 6.882}, "sites": [["Sc", "4a", 0, 0, 0], ["Hf", "4c", 0.25, 0.25, 0.25], ["Co", "16e", 0.6249, 0.6249, 0.6249]], "relaxed_in": "r²SCAN", "starting_structure": "a calculated one from the Alexandria database"}, "ground_state": {"method": "r²SCAN", "program": "dft", "energy_above_hull_meV_per_atom": 18, "magnetic_order": "ferromagnetic"}, "notes_on_the_results": {"notes": ["Among the atoms of Co, Vzz lies along 4 different directions.", "By Löwdin's projections, Co's d orbitals hold 7.81 electrons, and dxy + dx²−y² − (dxz + dyz)/2 − dz² is 0.00, with z along the axis of Vzz. These counts move charge from anions to cations, so they compare only between sites with like neighbours, and to about 0.03 electron. A positive imbalance makes Vzz more positive, but uneven p orbitals, which aren't counted, often outweigh it."]}, "run_times": {"this_property": ["r²SCAN single point with electric field gradients (6 atoms, 17×17×17 k-mesh, spin-polarised): 42 s on 16 vCPUs (AMD EPYC).", "r²SCAN single point with electric field gradients (6 atoms, 13×13×13 k-mesh, spin-polarised): 64 s on 4 vCPUs (AMD EPYC).", "r²SCAN single point (6 atoms, 10×10×10 k-mesh, spin-polarised): 47 s on 4 vCPUs (AMD EPYC).", "Together these used 19 vCPU-minutes."]}}